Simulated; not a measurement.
{"formula": "BaY3Ru", "space_group": "Pmma", "property": "plasma frequency and Fermi velocity", "method": {"name": "r²SCAN", "program": "The DFT code and BoltzTraP2 26.3.1", "known_error": "In our tests on 28 metals, its plasma frequencies missed the measured ones by 13% in the median and were mostly too high, most of all in the magnets Fe and FeSn, at 1.7 and 2.6 times the measured."}, "notes": ["BoltzTraP2 interpolated the bands from 720 irreducible k-points. The sums over the Fermi surface are at 300 K, without spin–orbit coupling. The plasma frequency is Drude's, unscreened. All electrons are taken to have one mean free path λ, which isn't calculated. Correlations that make electrons heavier are left out.", "These are the figures of the magnetic order that is given, and can change much with that order.", "The remaining notes are on the crystal's structure and ground state.", "r²SCAN can give a metal moments that are too large, or that the real one lacks, and can choose the wrong order."], "caution": "The crystal's structure or ground state is in some doubt; see the notes after the results.", "values": {"plasma_frequency_eV": 1.97, "rms_fermi_velocity_1e5_m_per_s": 2.53, "resistivity_times_mean_free_path_1e-16_ohm_m2": 35.6, "lowest_plasma_frequency_eV": 1.66, "highest_plasma_frequency_eV": 2.2, "resistivity_times_mean_free_path_along_best_axis_1e-16_ohm_m2": 30.7, "resistivity_times_mean_free_path_along_worst_axis_1e-16_ohm_m2": 45.6, "spin_polarisation_of_current_percent": 4}, "structure": {"cell": {"a": 6.264, "b": 7.982, "c": 6.767}, "sites": [["Ba", "2e", 0.25, 0, 0.311], ["Y", "2f", 0.25, 0.5, 0.3371], ["Y", "4k", 0.25, 0.265, 0.826], ["Ru", "2b", 0, 0.5, 0]], "relaxed_in": "r²SCAN", "starting_structure": "a calculated one from the Open Quantum Materials Database"}, "ground_state": {"method": "r²SCAN", "program": "dft", "energy_above_hull_meV_per_atom": 54, "magnetic_order": "ferromagnetic", "kind_of_order_is_decided_in_this_method": false}, "notes_on_the_results": {"notes": ["The plasma frequency is 2.20 eV along a, 2.02 along c and 1.66 along b, with a root mean square of 1.97.", "The resistivity times λ is 30.7 × 10⁻¹⁶ Ω m² along a, 33.5 along c and 45.6 along b, with a harmonic mean of 35.6.", "The mean plasma frequency is 1.42 eV for the majority spin and 1.37 eV for the minority spin, which add in squares. In these sums the two spins have 0.52 and 0.27 states per eV and atom, with root-mean-square velocities of 2.26 and 2.98 × 10⁵ m/s. With one relaxation time, the current's spin polarisation is 4%, in favour of the majority spin.", "The remaining notes are on the crystal's structure and ground state.", "The magnetic order is undecided, since a rougher run with opposed spins, which are slight within the atomic spheres, ended near or below parallel spins and wasn't followed up."]}, "run_times": {"this_property": ["r²SCAN single point with band energies, 7 runs (10 atoms, 280 k-points, spin-polarised): from 38 s (bands at 54 k-points) to 68 s (bands at 720 k-points) on 16 vCPUs (AMD EPYC), summing to 6.3 min.", "BoltzTraP2, band interpolation and Boltzmann transport, 4 runs (10 atoms): from 3 s (13 bands, 54 irreducible k-points) to 5 s (14 bands, 720 irreducible k-points) on 4 vCPUs (AMD EPYC), summing to 14 s.", "Together these used 1.7 vCPU-hours."]}}